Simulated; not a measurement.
{"formula": "Ba2FeReO6", "space_group": "I4/mmm", "property": "Raman spectrum", "method": {"name": "harmonic modes at Γ, from force constants by displacements in r²SCAN+U", "program": "The DFT code, with our own scripts for the modes and their symmetries", "known_error": "In our tests on 8 metals, half of 23 measured Raman lines were met within 2.1%, but three were 13 to 15% off."}, "notes": ["Only a few kinds of bond are examined in naming a mode's motion, so it may also stretch others.", "The lines' areas aren't calculated.", "Scattering by magnons is left out.", "The k-points can move a metal's low modes far: in our tests a denser mesh raised one by half in one metal, and made a large imaginary one real in another.", "Wavevectors q are in the reciprocal axes of the conventional cell.", "The values leave out spin–orbit coupling.", "The remaining notes are on the crystal's structure and ground state.", "A non-collinear magnetic order, of which none was calculated, may be lower.", "The magnetic orders were compared without spin–orbit coupling, which is strong on Re, and can change which is lowest.", "r²SCAN+U can choose the wrong magnetic order, or give one to a crystal that really has none.", "With a U, an order of the d orbitals can distort a crystal far more than it really does."], "caution": "Some of these results are doubtful; see the notes after them.", "values": {"lines_allowed_by_symmetry": 8, "strongest_line_cm-1": null, "strongest_line_percent_of_area": null, "strongest_line_efficiency_1e-9_per_cm_per_sr": null, "total_efficiency_1e-9_per_cm_per_sr": null, "lines": [{"frequency_cm-1": 114, "symmetry": "Eg", "kinetic_energy_and_motion": "Ba 92%"}, {"frequency_cm-1": 122, "symmetry": "B1g", "kinetic_energy_and_motion": "Ba 100%"}, {"frequency_cm-1": 133, "symmetry": "Eg", "kinetic_energy_and_motion": "O 92%"}, {"frequency_cm-1": 343, "symmetry": "B1g", "kinetic_energy_and_motion": "O 100%"}, {"frequency_cm-1": 392, "symmetry": "Eg", "kinetic_energy_and_motion": "O 100%"}, {"frequency_cm-1": 408, "symmetry": "B2g", "kinetic_energy_and_motion": "O 100%; stretches Re–O"}, {"frequency_cm-1": 572, "symmetry": "A1g", "kinetic_energy_and_motion": "O 100%; stretches Re–O"}, {"frequency_cm-1": 758, "symmetry": "A1g", "kinetic_energy_and_motion": "O 100%; stretches Re–O"}], "optical_modes_by_where_symmetry_allows_them": {"Raman": "2A1g + 2B1g + B2g + 3Eg", "infrared": "4A2u + 5Eu", "neither Raman nor infrared": "A2g + B1u"}}, "structure": {"cell": {"a": 5.789, "c": 8}, "sites": [["Ba", "4d", 0, 0.5, 0.25], ["Fe", "2a", 0, 0, 0], ["Re", "2b", 0, 0, 0.5], ["O", "4e", 0, 0, 0.2563], ["O", "8h", 0.2664, 0.2664, 0]], "relaxed_in": "r²SCAN+U (U = 2.5 eV on Fe)", "starting_structure": "a calculated one from the Materials Project"}, "ground_state": {"method": "r²SCAN+U", "program": "dft", "energy_above_hull_meV_per_atom": 0, "magnetic_order": "ferrimagnetic"}, "notes_on_the_results": {"notes": ["In frozen waves, with the same functional and other k-points, the mode nearest to the one at 408 cm⁻¹ lies at 391, so that frequency is doubtful.", "In r²SCAN+U the crystal has no gap, so any laser would be in resonance.", "Its harmonic spectrum, by frozen waves, has a mode of 681i cm⁻¹ at the zone-boundary point q = (0, 0, 1), so the crystal may distort at 0 K, and all of this is for the undistorted structure. With a Hubbard U, so large an imaginary mode probably means that the electrons' calculated state is itself unstable, or nearly so, to an order of charges or orbitals that its cell or symmetry leaves out. It then doesn't show that the real crystal distorts. The numbers here are for that same state, and may be far off. r²SCAN can invent an imaginary mode in a magnetic metal: in our test it gave a stable ferromagnet (hcp Co) a large one, in two programs.", "The remaining notes are on the crystal's structure and ground state.", "The crystal's relaxation began in space group Fm-3m with 10 atoms in the primitive cell, and didn't keep that symmetry.", "The crystal comes out as a metal with its U, which suits insulators: a U favours moments, and an order of charges or orbitals that would open a gap can be missed.", "Spin–orbit coupling takes the ground state's density of states at the Fermi level from 0.28 to 0.20 per eV per atom."]}, "run_times": {"this_property": ["r²SCAN+U finite-difference Γ-point phonons with their ground state (10 atoms, 9×9×9 k-mesh, spin-polarised): 11 min on 16 vCPUs (Intel Xeon)."]}}